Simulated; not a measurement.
{"formula": "KNO3", "space_group": "Pnma", "property": "the electronic and static permittivities, Born charges and optical vibrations at Γ", "method": {"name": "the dielectric response, starting from the crystal as relaxed in BLYP", "program": "our DFT code", "run_in": "BLYP", "as_run": ["Our DFT code calculated the response to a field and the vibrations at Γ by perturbation theory in BLYP, for the relaxed crystal."], "by_quantity": ["birefringence: BLYP, of the electrons alone, at long wavelengths; in size", "refractive index: BLYP, of the electrons alone, at long wavelengths"], "in_general": "Perturbation theory gives the electronic permittivity and, except in most magnets, the Born charges. Where it can't take the ground state's functional, another stands in. Harmonic vibrations give the ions' part. Against measurements, r²SCAN's electronic permittivity was typically 5% off (HSE06's 2%), at worst 31% high or 66% low, and the top frequency 3%. Across 120 crystals, r²SCAN's static permittivity was typically 4% off below 20, and 21% above. Our DFT code gives the electrons' response and force constants. A repeat uses VASP. Our own scripts take slopes where runs give only forces or Berry phases, impose symmetry and sum rules, find the modes, and apply Gonze and Lee's formulas."}, "notes": ["Our DFT code calculated the response to a field and the vibrations at Γ by perturbation theory in BLYP, for the relaxed crystal."], "values": {"electronic_permittivity": 2.02, "static_permittivity": 5.1, "refractive_index": 1.421, "birefringence": 0.163, "lowest_optical_vibration_at_Γ_in_cm⁻¹": 52, "highest_vibration_at_Γ_without_the_longitudinal_shift_in_cm⁻¹": 1350, "highest_vibration_at_Γ_with_the_longitudinal_shift_in_cm⁻¹": 1355}, "structure": {"cell": {"a": 6.79, "b": 5.541, "c": 9.371}, "sites": [["K", "4c", 0.2459, 0.25, 0.0833], ["N", "4c", 0.0803, 0.25, 0.7455], ["O", "4c", 0.0835, 0.25, 0.61], ["O", "8d", 0.0809, 0.0512, 0.8134]], "relaxed_in": "BLYP", "starting_structure": "a measured one from the Crystallography Open Database"}, "notes_on_the_results": {"notes": ["Electronic permittivity ε∞, with the ions held: 1.72 along a, 2.17 along b and 2.17 along c, with a mean of 2.02. Well below the gap and above the vibrations, the mean gives a refractive index of 1.421, and the birefringence is 0.163.", "Born charges in e, as means over directions: K +1.19, N +1.63 (principal values +0.15, +2.35 and +2.38), O1 −0.94 (principal values −1.72, −0.67 and −0.42), O2 −0.94 (principal values −1.72, −0.68 and −0.42).", "Static permittivity, with the ions free and the cell held: 4.87 along a, 5.36 along b and 5.13 along c, with a mean of 5.12. Of the 3.11 that the ions add to the mean, 1.03 comes from the vibration at 95 cm⁻¹ (kinetic energy 62% K and 29% O), 0.94 from that at 116 cm⁻¹ (60% K and 33% O) and 0.82 from that at 122 cm⁻¹ (61% K and 31% O). The polar vibrations' mean frequency, weighted by what each adds and taken over inverse squares, is 110 cm⁻¹. That leaves out those under 68 cm⁻¹, which together add only 0.08.", "Optical vibrations at Γ, without the longitudinal shift, run from 52 to 1350 cm⁻¹, and number 57. The lowest one's kinetic energy is 64% O, 23% K and 14% N, and the highest one's 71% N and 29% O. With the field that a long polar wave brings, the highest frequency in any direction is 1355 cm⁻¹."]}, "run_times": {"this_calculation": ["Our DFT code, BLYP DFPT Γ-point phonons, permittivity and Born charges with their ground state (20 atoms, 54 k-points, 54-point k-mesh for the density and further k-points of its own for the field's response): 52 s on 16 vCPUs (Intel Xeon)."]}}